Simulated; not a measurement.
{"formula": "HfAu4Zn", "space_group": "C2/m", "property": "surface energy and work function", "of": {"face": "(0 0 1)", "termination": "half a plane of Zn, with Au at 1.02 Å beneath it as cut"}, "method": {"name": "r²SCAN on a slab", "program": "dft", "known_error": "In our r²SCAN tests, work functions were 0.2 eV too low on average and up to 0.7 (37 faces of 16 crystals), and five elements' mean surface energies within 21% of measurement; compounds' are untested."}, "notes": ["The surface stress is rough: in our test on one face of a metal, it went from 0.8 to 1.9 N/m with the mesh and the thickness.", "The cut leaves half of one plane on each side, and a face that ends in a whole plane can have very different values.", "The cut breaks 30.3 Au–Zn (2.71 to 3.06 Å) and 24.2 Au–Au (2.91 to 3.23 Å) bonds per nm², for the two new faces together.", "The slab is bare and stoichiometric. A learned potential (PET-OMat) chose its cut and starting positions, from which r²SCAN relaxed it. A reconstruction may have been missed, and no other thickness was tried.", "The values leave out spin–orbit coupling."], "values": {"surface_energy_J_per_m2": 1.04, "work_function_eV": 4.22, "tensile_surface_stress_averaged_over_directions_N_per_m": 0.9, "outer_atoms_move_out_from_slab_middle_A": {"Zn": -0.45}}, "structure": {"cell": {"a": 9.343, "b": 3.536, "c": 6.725, "beta": 109.4}, "sites": [["Hf", "2a", 0, 0, 0], ["Au", "4i", 0.3308, 0, 0.1723], ["Au", "4i", 0.3474, 0, 0.6603], ["Zn", "2c", 0, 0, 0.5]], "relaxed_in": "r²SCAN", "starting_structure": "a calculated one from the Alexandria database", "slab": {"atoms": 24, "thickness_A": 12.7, "surface_cell": {"a": 5.0, "b": 7.07, "gamma": 69.3}}}, "ground_state": {"method": "r²SCAN", "program": "dft", "energy_above_hull_meV_per_atom": 11, "magnetic_order": "none"}, "notes_on_the_results": {"notes": ["Another cut of this face gives 1.12 J/m², as the mean of its two sides."]}, "run_times": {"this_property": ["The learned potential PET-OMat, first guess at the structure, which DFT may not use (6 atoms): 10 s on 4 vCPUs (AMD EPYC).", "The learned potential PET-OMat, screening and relaxations of candidate slabs, 3 runs (at most 112 atoms): from 42 s (1 face) to 3.2 min (15 faces) on 16 vCPUs (AMD EPYC), summing to 4.7 min.", "r²SCAN relaxation in a fixed cell, 4 runs (cell with vacuum): from 22 s (12 atoms, 121 k-points, 4 steps) to 3.7 min (48 atoms, 36 k-points, 7 steps) on 16 vCPUs, summing to 7.9 min.", "r²SCAN single point, 8 runs: from 13 s (6 atoms, 2,816 k-points) to 3.5 min (48 atoms, 64 k-points, cell with vacuum) on 16 vCPUs, summing to 9.1 min.", "Together these used 5.8 vCPU-hours.", "These runs were for 4 cuts of its faces together."]}}